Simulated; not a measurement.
{"formula": "Cr3Co5", "space_group": "Cmmm", "property": "magnetocrystalline anisotropy and orbital moments", "method": {"name": "r²SCAN with spin–orbit coupling, in the projected form, by second variation, summed by tetrahedra, without the spins' canting", "program": "dft", "known_error": "On 20 ferromagnetic metals in our tests, given their measured structures and orders, it had the measured easy direction for 16 and the anisotropy constant within a factor of two for 10, but another order can reverse its sign. r²SCAN has no unique form for spins that can tilt. On 60 random magnets with small cells, in the DFT code but with smearing, older PAW data and coarser k-meshes, the spin–orbit part in its multicollinear form, which we trust less, differed from the projected form's by a median of 21%, and had the other sign for 6."}, "notes": ["The anisotropy field is 2K/M, the magnetic hardness is √(K/μ₀M²), and the bound on the energy product is for a coercivity as large as that field.", "The anisotropy is for 0 K, and includes the dipolar energy. We haven't tested the orbital moments against measurements.", "The remaining notes are on the crystal's structure and ground state.", "r²SCAN puts the magnetic metals Cr, Fe and Co too low in energy beside many of their compounds, so one that has been made can seem unstable, most of all where that element is among its competing phases.", "r²SCAN can give a metal moments that are too large, or that the real one lacks, and can choose the wrong order.", "r²SCAN's large moments on Cr made several metals' volumes over 5% too large in our tests."], "structure": {"cell": {"a": 7.007, "b": 7.46, "c": 3.557}, "sites": [["Cr", "2a", 0, 0, 0], ["Cr", "4h", 0.245, 0, 0.5], ["Co", "2b", 0.5, 0, 0], ["Co", "4e", 0.25, 0.25, 0], ["Co", "4j", 0, 0.2636, 0.5]], "relaxed_in": "r²SCAN", "starting_structure": "a calculated one from the Alexandria database"}, "values": {"anisotropy_constant_MJ_per_m3": 0.49, "anisotropy_energy_meV_per_magnetic_atom": 0.036, "easy_axis": "b", "hard_axis": "c", "direction_is_clear_of_the_k_point_error": true, "anisotropy_field_T": 2.1, "magnetic_hardness_parameter": 1.34, "bound_on_the_energy_product_kJ_per_m3": 69, "spin_magnetisation_T": 0.59, "orbital_moments_μB": {"spins along b": {"Cr1": -0.005, "Cr2": -0.006, "Co1": 0.081, "Co2": 0.072, "Co3": 0.073}, "spins along a": {"Cr1": -0.003, "Cr2": -0.004, "Co1": 0.07, "Co2": 0.07, "Co3": 0.069}}}, "ground_state": {"method": "r²SCAN", "program": "dft", "energy_above_hull_meV_per_atom": 173, "magnetic_order": "ferrimagnetic"}, "notes_on_the_results": {"notes": ["In the calculated order, spins are opposed in all of the Cr1–Cr2 pairs at 2.47 Å and in none of the Co2–Co3 pairs at 2.50 Å. An element's sites are numbered as they come in the structure. The real crystal's pattern can be another.", "Spin–orbit coupling is added to the collinear state by second variation. In r²SCAN the spin moments within atomic spheres are Cr1 2.56, Cr2 −2.73, Co1 1.74, Co2 1.64, Co3 1.66 μB. The magnetic atoms are taken to be those of Cr1, Cr2, Co1, Co2 and Co3.", "The easiest direction is b. Spins along a cost 0.0358 meV per magnetic atom more, and along c, the hardest, 0.0547. The barrier between the first two is K = 0.49 MJ/m³, to within about 0.06 from the k-points and how they are summed.", "In meV per magnetic atom, the energy along a less that along b is made of +0.0183 from spin–orbit coupling in second variation with smearing, +0.0092 from removing the smearing and +0.0084 from the dipolar fields between the atoms (without a sample's shape). Half the change in each element's spin–orbit energy is Cr +0.0011, Co +0.0161. That splits what two elements cause together equally between them, and would add up to the first part if second order were exact. The shares leave out what removing the smearing adds, so they are at best a rough guide to which element causes the anisotropy.", "Orbital moments are means over a site's atoms, projected on orthogonalised (Löwdin) atomic orbitals, in second variation, and positive where parallel to the atom's spin.", "The dipolar part is summed over the spin density of the run without spin–orbit coupling. It leaves out each atom's field on itself, taking an atom to be all the points that lie nearest to it. With touching spheres as the atoms, it would be +0.0093 meV per magnetic atom, in place of +0.0084.", "In its projected form, r²SCAN sees the spin density only along the direction that is being tested, so a tilt of the spins away from that direction has no exchange field. Symmetry lets the spins cant when they lie along some of these directions. The projected form leaves out the energy of that canting, which can exceed the whole anisotropy, and reverse its sign.", "The finest k-mesh has 11,664 points. The directions' energies are summed on it by tetrahedra, which have no smearing but converge more slowly with the k-mesh. The density, the spin and orbital moments and the elements' shares have a Gaussian smearing of 0.1 eV. The PAW data and the cutoff, of 561 eV, are the defaults of the DFT code."]}, "run_times": {"this_property": ["r²SCAN single point (8 atoms, 432 k-points, spin-polarised): 36 s on 4 vCPUs (Intel Xeon).", "NumPy and SciPy, dipolar sum over the spin density: 4 s on 4 vCPUs (Intel Xeon).", "r²SCAN single point with force-theorem magnetic anisotropy, continued from the converged state, 2 runs (8 atoms, 432 k-points, spin-polarised): 4.6 min (3,456-point k-mesh for the non-self-consistent bands) and 9.6 min (11,664-point k-mesh for the non-self-consistent bands) on 4 vCPUs (Intel Xeon).", "Together these used 60 vCPU-minutes."]}}